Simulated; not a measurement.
{"guest": "As", "face": "NiSi₂(111)", "about": "As in place of Ni, from the face inwards. That bears on whether it gathers at the face of a growing film of NiSi2, or is buried in it. The face was cut from the crystal with a = 5.44 Å, with Si outermost.", "method": "Plane-wave PAW DFT in VASP 6.6.1, with its usual datasets at 450 eV. rev-vdW-DF2 made the structures, from the proposals of the learned potential PET-MAD. RPBE, BEEF-vdW and r²SCAN+rVV10 are single points on those, with all lengths scaled to each one's own lattice. The face is an ideal one, in a small cell with no other defect, and energies are electronic unless they say otherwise. The slab is Ni16Si32, 10.9 Å thick with its lowest 16 atoms held, in a cell of 0.51 nm² by 24.5 Å. Its k-mesh is 3×3 for structures and 5×5 for energies, which are extrapolated from a Gaussian smearing of 0.2 eV, and have a dipole correction. The slab's runs have no spin, and each state was tested for a magnet from one start in rev-vdW-DF2. Against rev-vdW-DF2's, lengths are +0.8% in RPBE, +0.3% in BEEF-vdW, -1.0% in r²SCAN+rVV10. The guest is counted from AsH3 less 3/2 H2, in the gas, and the atom that it replaces from ferromagnetic solid Ni, which needn't be in equilibrium with this compound.", "search": "One Ni atom was replaced in each of 2 of its planes. At each site, PET-MAD relaxed 32 starts up to 1.5 Å off the site, and DFT the lowest one or two that stayed within 2.4 Å of it and left the other atoms on theirs. Any structure in which whole planes of the film had slid was set aside, even if lower, since these values are for the unfaulted film. The guest may be lower between the atoms, on top of the face, or where a neighbour has filled the site, none of which is sought here, and nor is any barrier.", "known_errors": ["Our check against measurements, mostly quoted ones, had only lone atoms in pure metals, with no halogen and only two on a lattice site. It added the interstitials' zero-point energies. For the deepest H's energy against the enthalpy of solution in the bulk, in 14 cases (H), rev-vdW-DF2 was off by a mean 0.11 eV (24% of their mean size), and by 21% in the changes between them, which met our mark. The first figure is 42% in RPBE, 52% in BEEF-vdW and 23% in r²SCAN+rVV10. For the face's state against the deepest, beside the enthalpy of segregation, in 15 cases (C, S, Si and H), rev-vdW-DF2 was off by a mean 0.29 eV (23% of their mean size), and by 56% in the changes between them, which missed our mark. The first figure is 25% in RPBE, 25% in BEEF-vdW and 30% in r²SCAN+rVV10. Those on a lattice site were off by 0.70 eV (50%) and 0.75 eV (79%), against measurements that we had marked beforehand as weak.", "In random samples, the differences between a case's states and tops moved by a mean 0.01 eV (1% of their mean size) and at most 0.10 eV, in 174 cases, with two more k-points each way in rev-vdW-DF2. Lone atoms' formation energies then moved by a mean 0.01 eV (1% of their mean size) and at most 0.14 eV, in 171 cases. The Bader charges' grid wasn't tested.", "Our DFT code, a second code with its own datasets, differed on the energies between states and tops by a mean 0.02 eV (1% of their mean size) and at most 0.14 eV, in 122 cases, and in r²SCAN+rVV10 by a mean 0.02 eV (1% of their mean size) and at most 0.15 eV, in 122 cases. It didn't repeat the formation energies.", "On lattice sites, a larger slab moved those differences in rev-vdW-DF2 by a mean 0.11 eV (13% of their mean size) and at most 0.53 eV, in 18 cases, and the formation energies by a mean 0.09 eV (5% of their mean size) and at most 0.59 eV, in 20 cases.", "Between the atoms, a larger slab moved those differences in rev-vdW-DF2 by a mean 0.08 eV (4% of their mean size) and at most 0.37 eV, in 9 cases, and the formation energies by a mean 0.05 eV (4% of their mean size) and at most 0.20 eV, in 9 cases.", "With three times the starts, on the same potential, 1 of 119 states and 1 of 15 tops were new or over 0.05 eV lower."], "sites": [{"site_under_the_outermost_atoms_Å": 0.7, "the_guest_lies": "beside or over the vacancy, rather than in it", "formation_energy_eV": {"rev-vdW-DF2": 0.42, "RPBE": 0.82, "BEEF-vdW": 0.43, "r²SCAN+rVV10": 0.66, "range": "0.40 eV, 69% of their mean size", "signs": "agree"}, "energy_over_that_at_3.8_Å_eV": {"rev-vdW-DF2": -2.86, "RPBE": -2.8, "BEEF-vdW": -2.96, "r²SCAN+rVV10": -3.59, "range": "0.79 eV, 26% of their mean size", "signs": "agree"}, "in_rev-vdW-DF2": {"move_off_the_site_Å": 2.16, "height_over_the_clean_face's_outermost_atoms_Å": 1.44, "nearest_neighbours_Å": {"Si": [2.5, 2.5, 2.5]}, "bader_charge_e": -0.38, "largest_move_of_a_film_atom_Å": 0.18, "it_and_its_neighbours_Å": "As 0.00 0.00 1.44; Si 0.00 2.04 -0.01; Si 1.77 -1.02 -0.01; Si -1.77 -1.02 -0.01"}}, {"site_under_the_outermost_atoms_Å": 3.8, "the_guest_lies": "in the site", "formation_energy_eV": {"rev-vdW-DF2": 3.27, "RPBE": 3.62, "BEEF-vdW": 3.39, "r²SCAN+rVV10": 4.25, "range": "0.98 eV, 27% of their mean size", "signs": "agree"}, "in_rev-vdW-DF2": {"move_off_the_site_Å": 0.27, "height_over_the_clean_face's_outermost_atoms_Å": -3.54, "nearest_neighbours_Å": {"Si": [2.53, 2.54, 2.54, 2.58, 2.59, 2.59, 2.63, 2.7]}, "bader_charge_e": -0.66, "largest_move_of_a_film_atom_Å": 0.53, "it_and_its_neighbours_Å": "As 0.00 0.00 -3.54; Si -2.09 -1.21 -2.77; Si 2.09 -1.21 -2.76; Si -0.01 2.41 -2.76; Si 2.03 1.17 -4.61; Si -0.01 -2.36 -4.61; Si -2.04 1.17 -4.61; Si 0.01 0.01 -0.91; Si -0.02 -0.01 -6.24"}}], "run_times": ["rev-vdW-DF2 single points on a crystal at several volumes in VASP, 2 runs (1 to 3 atoms): 356 to 471 s each on 16 vCPUs (AMD EPYC).", "RPBE single points on a crystal at several volumes in VASP, 2 runs (1 to 3 atoms): 41 to 51 s each on 16 vCPUs (AMD EPYC).", "BEEF-vdW single points on a crystal at several volumes in VASP, 2 runs (1 to 3 atoms): 380 to 430 s each on 16 vCPUs (AMD EPYC).", "r²SCAN+rVV10 single points on a crystal at several volumes in VASP, 2 runs (1 to 3 atoms): 106 to 172 s each on 16 vCPUs (AMD EPYC).", "a search with the learned potential PET-MAD, 3 runs (48 atoms): 31 to 132 s each on 16 vCPUs (AMD EPYC).", "rev-vdW-DF2 relaxation of a slab in VASP, with the learned potential PET-MAD choosing the steps, 4 runs (48 atoms): 262 to 350 s each on 16 vCPUs (AMD EPYC).", "rev-vdW-DF2 single point on a slab in VASP, with Bader's charges by critic2, 3 runs (48 atoms): 316 to 389 s each on 16 vCPUs (AMD EPYC).", "RPBE, BEEF-vdW and r²SCAN+rVV10 single points on a slab in VASP, 3 runs (48 atoms): 1,618 to 1,990 s each on 16 vCPUs (AMD EPYC, Intel Xeon).", "rev-vdW-DF2 test for spin in VASP, 3 runs (48 atoms): 600 to 1,250 s each on 16 vCPUs (AMD EPYC).", "rev-vdW-DF2 relaxation of a molecule, and its single points in four functionals, in VASP, 2 runs (2 to 4 atoms): 132 to 254 s each on 16 vCPUs (AMD EPYC)."]}